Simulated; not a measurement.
{"formula": "LaGaPo2", "space_group": "R-3m", "property": "effective masses", "method": {"name": "r²SCAN+rVV10 without spin–orbit coupling or phonons, as the bare bands' conductivity masses, averaged over each edge's carriers at 300 K", "program": "The DFT code and BoltzTraP2 26.3.1", "known_error": "Without spin–orbit coupling, masses in compounds of Tl, Pb, Bi, Po or At can be far off, and in our tests on two lead chalcogenides were about four times the measured ones or more."}, "notes": ["A carrier's mass is the harmonic mean over directions.", "The distance to the next band is the least at one k-point, among the states within 0.1 eV of the edge.", "Spin–orbit coupling on its heavy atoms can change the masses markedly.", "Coordinates of k are in the reciprocal axes of the conventional cell.", "The remaining notes are on the crystal's structure and ground state.", "Nearly all the compounds of Po from which the hull is built are copies of like elements' compounds, so a missing competing phase is likelier than usual.", "Without spin–orbit coupling, the gap in r²SCAN+rVV10 of a compound of Pb, Bi or Po can be far wider than the real one, as it is in PbTe and Bi₂Te₃.", "With spin–orbit coupling a gap in r²SCAN+rVV10 is usually too narrow, so it needn't be nearer the real one than the gap without."], "caution": "The crystal's structure or ground state is in some doubt; see the notes after the results.", "values": {"electron_mass_mₑ": 0.5, "electron_masses_by_direction_mₑ": {"in the ab plane": 0.41, "along c": 0.92}, "electron_density_of_states_mass_mₑ": 1.4, "effective_density_of_conduction_states_at_300_K_per_cm3": 4e+19, "conduction_bottom_at": "zone-boundary point k = (0, 0.5, 1)", "distance_to_the_next_conduction_band_eV": 0.78, "hole_mass_mₑ": 0.23, "hole_masses_by_direction_mₑ": {"in the ab plane": 0.21, "along c": 0.29}, "hole_density_of_states_mass_mₑ": 0.22, "effective_density_of_valence_states_at_300_K_per_cm3": 2.5e+18, "valence_top_at": "zone-boundary point k = (0, 0, 1.5)", "distance_to_the_next_valence_band_eV": 0.98}, "structure": {"cell": {"a": 4.623, "c": 23.209}, "sites": [["Ga", "3a", 0, 0, 0], ["La", "3b", 0, 0, 0.5], ["Po", "6c", 0, 0, 0.2507]], "relaxed_in": "r²SCAN+rVV10", "starting_structure": "a guess, made by putting other elements into a structure that a learned potential had relaxed, and scaling its cell"}, "ground_state": {"method": "r²SCAN+rVV10", "program": "dft", "energy_above_hull_meV_per_atom": 136, "magnetic_order": "none"}, "notes_on_the_results": {"notes": ["The remaining notes are on the crystal's structure and ground state.", "The crystal's strongest bonds, judged by their lengths, formed layers before its relaxation, and now form a three-dimensional network.", "Another structure of this formula, one built by analogy with a form of LaGaTe₂, in space group P2_1/m, lies 114 meV per atom below the crystal."]}, "run_times": {"this_property": ["r²SCAN+rVV10 single point with band energies, 3 runs (4 atoms, 196 k-points): from 20 s (bands at 48 k-points) to 38 s (bands at 252 k-points) on 4 vCPUs (Intel Xeon), summing to 86 s.", "r²SCAN+rVV10 single point with band energies, 3 runs (4 atoms, 196 k-points): from 9 s (bands at 259 k-points) to 14 s (bands at 320 k-points) on 16 vCPUs (Intel Xeon), summing to 35 s.", "BoltzTraP2, band interpolation and Boltzmann transport (4 atoms, 2 bands, 707 irreducible k-points): 25 s on 4 vCPUs (AMD EPYC).", "Together these used 17 vCPU-minutes."]}}